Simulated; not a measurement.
{"formula": "Sb2Te3", "space_group": "C2/m", "property": "refractive index and optical absorption", "method": {"name": "r²SCAN+rVV10 by independent particles, moved to HSE06's gap, without excitons, local fields, phonons or spin–orbit coupling", "program": "dft", "known_error": "In our tests on 54 crystals with direct gaps over 1.2 eV, it missed the refractive index measured below the gap by 3% on average, while Abbe numbers were about a quarter too high, and absorption near the edge was often only half the measured."}, "notes": ["Local fields would lower the index and the absorption most for light polarised perpendicular to its chains. If p, d or f levels of Sb and Te form a band edge, spin–orbit coupling mixes them, which can brighten a weak or forbidden transition, though not one that parity forbids, and can shrink the spread between polarisations.", "Coordinates of k are in the reciprocal axes of the conventional cell.", "The remaining notes are on the crystal's structure and ground state.", "The ground state's two gaps alone don't show whether spin–orbit coupling has inverted the bands.", "Without spin–orbit coupling, a narrow gap in r²SCAN+rVV10 of a compound of Sb, Te, Hg or Tl can be too wide as well as too narrow.", "With spin–orbit coupling a gap in r²SCAN+rVV10 is usually too narrow, unless the bands are inverted, so it needn't be nearer the real one than the gap without."], "caution": "Some of these results are doubtful; see the notes after them.", "values": {"refractive_index_at_long_wavelengths": 5.14, "electronic_permittivity": 26.4, "refractive_index_at_589_nm": 5.2, "refractive_index_at_589_nm_by_polarisation": {"along b": 5.36, "at 30° from a": 3.38, "at 35° from c": 6.55}, "birefringence_at_long_wavelengths": 1.199, "birefringence_at_589_nm": 3.172, "abbe_number": null, "onset_of_direct_absorption_at_1_per_μm_eV": 0.7, "onset_above_band_gap_eV": 0.18, "onset_of_direct_absorption_at_10_per_μm_eV": 1.17, "direct_absorption_at_589_nm_per_μm": 87, "efficiency_of_an_ideal_solar_cell_0.5_μm_thick_by_direct_absorption_percent": 13.9}, "measured": ["Measured on Sb2Te3 (R-3m): electronic permittivity 51 (in the basal plane, 300 K, infrared reflectance).", "Measured on Sb2Te3 (R-3m): electronic permittivity 51 (in the basal plane).", "Measured on Sb2Te3 (R-3m): electronic permittivity 50 (in the basal plane).", "Measured on Sb2Te3 (trigonal, R-3m): refractive index 9."], "structure": {"cell": {"a": 15.461, "b": 4.247, "c": 10.174, "beta": 95.43}, "sites": [["Sb", "4i", 0.0184, 0, 0.2856], ["Sb", "4i", 0.2352, 0, 0.6836], ["Te", "4i", 0.1697, 0, 0.1455], ["Te", "4i", 0.3638, 0, 0.5035], ["Te", "4i", 0.427, 0, 0.138]], "relaxed_in": "r²SCAN+rVV10", "starting_structure": "a calculated one from the Materials Project"}, "ground_state": {"method": "r²SCAN+rVV10", "program": "dft", "energy_above_hull_meV_per_atom": 41, "magnetic_order": "none"}, "notes_on_the_results": {"notes": ["Every transition is moved up by 0.20 eV, which makes the least direct gap 0.61 eV, as in HSE06. The band gap in HSE06 is 0.52 eV, and without phonons nothing is absorbed between the two.", "The transition across r²SCAN+rVV10's least direct gap, at a point near k = (0.07, 0, 0.19), is weak: its Kane energy 2|p|²/m is 0.54 eV, as a mean over polarisations. The first transition at that point whose mean Kane energy is 1 eV or more lies 0.48 eV higher.", "Some polarisation reaches 1 per μm at 0.62 eV, and at 0.85 eV all of them do, a spread of 0.23 eV.", "Light of 589 nm lies above the direct gap, so the index there is the real part of a complex one, which we haven't tested and which can change fast with the wavelength. The mean index doesn't rise from 656 nm to 486, where it is 6.16 and 3.68, so it has no Abbe number.", "Sunlight (AM1.5G) offers 66.3 mA/cm² above the band gap of 0.52 eV, of which a film 500 nm thick on a mirror, with no reflection at its front, absorbs 59.2. With only the radiative loss of a perfect absorber with that gap, a film's efficiency would be 13.9%.", "Spin–orbit coupling, which is left out, narrows the least direct gap by 0.13 eV, and may move the onsets by as much.", "Spin–orbit coupling may invert these bands, which would make this spectrum's edge false.", "The onsets share the error of HSE06's gap. In our tests on 27 semiconductors to which it gave under 1 eV, HSE06 missed the measured gap by 0.2 eV on average.", "The remaining notes are on the crystal's structure and ground state.", "The crystal lies 41 meV per atom above another structure of this formula, a measured one (COD 9007590) in space group R-3m, whose strongest bonds, judged by their lengths, form layers."]}, "run_times": {"this_property": ["HSE06 single point with band energies (10 atoms, 60 k-points, bands at 10 k-points): 5.0 min on 16 vCPUs (AMD EPYC).", "r²SCAN+rVV10 single point with independent-particle optics, 2 runs (10 atoms, 108 k-points): 27 s (1 k-point for the optics, 14 empty bands) and 8.7 min (58 empty bands) on 4 vCPUs (AMD EPYC).", "Together these used 2.0 vCPU-hours."]}}